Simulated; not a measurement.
{"formula": "AgMg2AlTe4", "space_group": "I-42m", "property": "pair of antisites", "of": {"defect": "Ag and Mg on each other's sites", "charge": 0}, "method": {"name": "r²SCAN+rVV10 supercell, relaxed in a fixed cell", "program": "dft", "known_error": "It wasn't checked against measurement; in our tests larger cells changed it by up to 0.52 eV, and may change it by more where the two atoms aren't neighbours or leave their sites."}, "notes": ["Two nearby atoms of unlike elements, from among Ag, Al, Mg and Te, were exchanged in a supercell of 64 atoms that repeats every 12.8 Å, and all atoms were relaxed in the fixed cell.", "Only the neutral defect was calculated, though in a crystal with a gap a charged one may cost less.", "The values leave out spin–orbit coupling.", "The remaining notes are on the crystal's structure and ground state.", "r²SCAN+rVV10 puts Cu's and Ag's filled d levels too high, so such a compound's gap is typically 0.6 to 1.1 eV too narrow, and can close.", "With spin–orbit coupling a gap in r²SCAN+rVV10 is usually too narrow, so it needn't be nearer the real one than the gap without."], "structure": {"cell": {"a": 6.402, "c": 12.414}, "sites": [["Ag", "2a", 0, 0, 0], ["Mg", "4d", 0, 0.5, 0.25], ["Al", "2b", 0, 0, 0.5], ["Te", "8i", 0.2378, 0.2378, 0.3794]], "relaxed_in": "r²SCAN+rVV10", "starting_structure": "a calculated one from the Alexandria database"}, "values": {"energy_to_exchange_two_nearby_atoms_eV": 0.32}, "ground_state": {"method": "r²SCAN+rVV10", "program": "dft", "energy_above_hull_meV_per_atom": 6, "magnetic_order": "none"}, "notes_on_the_results": {"notes": ["The cheapest pair that stays exchanged is Ag–Mg (4.46 Å), whose exchange takes 0.32 eV.", "The mean distance to the atoms that were nearest to each site goes from 2.81 to 2.81 Å with Mg on Ag's site (4 Te) and from 2.78 to 2.77 Å with Ag on Mg's site (4 Te).", "The crystal's gap in r²SCAN+rVV10 is 2.31 eV, and the swap leaves no level deep in it, and no free electrons or holes. Its filled levels lie up to about 0.1 eV above the valence band.", "A learned potential (PET-OMat) gave DFT its first guesses, and found no other low minimum by pushing the atoms around this pair, leaving aside any in which it goes back. Also relaxed: Al–Mg (4.46 Å), 0.08 eV higher; Mg–Te (5.22 Å), 4.43 eV higher; Al–Te (2.62 Å), 5.34 eV higher; Al–Te (5.33 Å), 5.70 eV higher; Mg–Te (5.13 Å), 6.76 eV higher; Al–Te (5.27 Å), 6.90 eV higher; Mg–Te (5.40 Å), 7.00 eV higher. Mg–Te (2.78 Å) doesn't count, since on relaxing one of the two atoms goes back to its own site. Further pairs were relaxed only with that potential, which puts Ag–Al (4.53 Å) and Ag–Te (2.81 Å) higher, though it can misrank them."]}, "run_times": {"this_property": ["The learned potential PET-OMat, relaxations of a supercell with an antisite pair, 2 runs (64 atoms): 59 s (6 defect positions) and 2.5 min (5 defect positions) on 16 vCPUs (AMD EPYC).", "r²SCAN+rVV10 relaxation in a fixed cell, 13 runs (64 atoms, 4 k-points): from 28 s (4 steps) to 2.6 min (20 steps) on 16 vCPUs, summing to 18 min.", "r²SCAN+rVV10 single point, 23 runs (64 atoms): from 35 s to 4.2 min (both of those: 4 k-points, spin-polarised) on 16 vCPUs (AMD EPYC), summing to 26 min.", "r²SCAN+rVV10 single point, 2 runs (8 atoms): 7 s (32 k-points) and 9 s (128 k-points) on 4 vCPUs (AMD EPYC).", "Together these used 13 vCPU-hours.", "Its runs, timed or not, include those on the perfect crystal."]}}